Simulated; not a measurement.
{"formula": "NHS2O4F2", "space_group": "P2_1", "property": "band gap", "method": {"name": "HSE06, without phonons or spin–orbit coupling, but for the values that name the coupling", "program": "dft", "known_error": "In our tests on crystals of molecules or rare-gas atoms, HSE06's gap was 2 to 4.6 eV narrower than our G₀W₀'s and 3.8 narrower than one measured band gap, though 0.3 above one edge of absorption."}, "notes": ["Coordinates of k are in the reciprocal axes of the conventional cell."], "structure": {"cell": {"a": 5.163, "b": 7.558, "c": 6.626, "beta": 102.97}, "sites": [["N", "2a", 0.1475, 0, 0.2422], ["H", "2a", 0.0483, 0.4629, 0.781], ["S", "2a", 0.2214, 0.1918, 0.3605], ["S", "2a", 0.3252, 0.9075, 0.0977], ["O", "2a", 0.0038, 0.236, 0.4477], ["O", "2a", 0.2156, 0.739, 0.0395], ["O", "2a", 0.3374, 0.3088, 0.2392], ["O", "2a", 0.4033, 0.4353, 0.8067], ["F", "2a", 0.2645, 0.0255, 0.9008], ["F", "2a", 0.4523, 0.1295, 0.5398]], "relaxed_in": "r²SCAN+rVV10", "starting_structure": "a calculated one from the Materials Project"}, "values": {"band_gap_eV": 8.19, "gap_type": "indirect", "valence_top_at": "zone-boundary point k = (0.5, 0, 0)", "conduction_bottom_at": "Γ", "least_direct_gap_eV": 8.28, "least_direct_gap_at": "Γ", "band_gap_with_spin_orbit_eV": 8.19}, "ground_state": {"method": "r²SCAN+rVV10", "program": "dft", "energy_above_hull_meV_per_atom": 75, "band_gap_eV": 6.86, "magnetic_order": "none"}, "notes_on_the_results": {"notes": ["Spin–orbit coupling doesn't change the gap in r²SCAN on this structure, and so is taken not to change HSE06's."]}, "run_times": {"this_property": ["HSE06 single point with band energies (20 atoms, 24 k-points, bands at 4 k-points): 21 s on 16 vCPUs (Intel Xeon).", "r²SCAN single point (20 atoms, 45 k-points): 17 s on 4 vCPUs (Intel Xeon).", "r²SCAN single point (20 atoms, 160 k-points): 18 s on 16 vCPUs (Intel Xeon).", "r²SCAN single point with band energies (20 atoms, 45 k-points, bands at 109 k-points): 15 s on 16 vCPUs (Intel Xeon).", "r²SCAN single point with band energies (20 atoms, 45 k-points, bands at 21 k-points): 14 s on 4 vCPUs (AMD EPYC).", "r²SCAN+SOC single point with band energies (20 atoms, 45 k-points, with a search for the band edges over many further k-points): 68 s on 16 vCPUs (Intel Xeon).", "Together these used 35 vCPU-minutes.", "Of these, the runs added for a study of the band edges with spin–orbit coupling (methods run: r²SCAN, r²SCAN+SOC) used 29 vCPU-minutes.", "A calculation may also rest on runs that weren't added for it."]}}